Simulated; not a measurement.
{"formula": "NpZr3N6", "space_group": "R-3", "property": "band gap", "method": {"name": "HSE06, without phonons or spin–orbit coupling", "program": "dft", "known_error": "We have no test on such magnets, and in our tests on four magnetic dioxides of actinides HSE06 missed the measured gap by 0.3 eV on average."}, "notes": ["Spin–orbit coupling, which is left out, splits a partly filled f shell, and may change this gap markedly.", "The remaining notes are on the crystal's structure and ground state.", "A partly filled 5f shell has several states in r²SCAN, and a calculation can end in one that is up to 0.1 eV per atom above the lowest, with another gap and another ranking of the magnetic orders.", "The ground state's moments on neptunium are the spins alone, without the orbital moments that spin–orbit coupling brings. The real moments on neptunium, and their order, may be quite different, or they may vanish.", "r²SCAN puts the filled 5f levels of neptunium too high and the empty ones too low, so the real gap may be much wider than r²SCAN's.", "r²SCAN can choose the wrong magnetic order, or give one to a crystal that really has none."], "caution": "The crystal's structure or ground state is in some doubt; see the notes after the results.", "structure": {"cell": {"a": 9.233, "c": 10.906}, "sites": [["Np", "3a", 0, 0, 0], ["Np", "3b", 0, 0, 0.5], ["Zr", "18f", 0.0372, 0.2649, 0.2126], ["N", "18f", 0.028, 0.2145, 0.4029], ["N", "18f", 0.0285, 0.1875, 0.8737]], "relaxed_in": "r²SCAN", "starting_structure": "a calculated one from the Alexandria database"}, "values": {"band_gap_eV": 2.28, "gap_type": "direct", "valence_top_at": "Γ", "conduction_bottom_at": "Γ", "least_direct_gap_eV": 2.28, "band_gap_with_spin_orbit_eV": null}, "ground_state": {"method": "r²SCAN", "program": "dft", "energy_above_hull_meV_per_atom": 0, "band_gap_eV": 1.38, "band_gap_with_spin_orbit_eV": 1.26, "magnetic_order": "ferrimagnetic", "kind_of_order_is_decided_in_this_method": false}, "notes_on_the_results": {"notes": ["Both edges belong to the spin of the negative moments.", "HSE06 with spin–orbit coupling isn't set up here for magnets. The change that the coupling makes in r²SCAN would leave a gap of 2.17 eV, but what it does to this partly filled shell there needn't hold in HSE06.", "The remaining notes are on the crystal's structure and ground state.", "The magnetic order is undecided, since the lowest states are too close to rank with confidence."]}, "run_times": {"this_property": ["HSE06 single point, 2 runs (20 atoms, 32 k-points, spin-polarised): 2.1 to 2.3 min each on 16 vCPUs (Intel Xeon).", "PBEsol+U single point, 2 runs (20 atoms, 3×3×3 k-mesh, spin-polarised): 25 to 34 s each on 4 vCPUs (Intel Xeon).", "PBEsol+U search for the lowest filling of the orbitals (20 atoms, 3×3×3 k-mesh, spin-polarised, light settings): 83 s on 4 vCPUs (Intel Xeon).", "Together these used 80 vCPU-minutes."]}}